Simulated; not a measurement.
{"formula": "Sm4GaSbS9", "space_group": "Aea2", "property": "relaxed structure and ground state", "method": {"name": "optB88-vdW", "program": "VASP 6.6.1", "in_general": "The crystal is relaxed with density functional theory in VASP, a plane-wave PAW code, using optB88-vdW, a nonlocal van der Waals functional, with spin. DFT starts from a learned potential's guess (PET-MAD or PET-OMat) where that lies near the starting structure, and from the starting structure too where the guess goes far. A few collinear magnetic orders are tried wherever a moment survives, and the relaxation keeps the starting symmetry unless such an order lowers it. All this is at 0 K, for perfectly ordered crystals, without zero-point energy, spin–orbit coupling or a Hubbard U. VASP gives the energies, forces and stresses, and our own optimiser moves the atoms and the cell, with the stress corrected for the finite cutoff.", "caveats": ["Sm's empty 4f level may really lie below the conduction band, and narrow the gap.", "Holding 4f in the core can leave false steps in formation energy against La and Lu, which keep it in the valence. We haven't measured them in optB88-vdW. A frozen 4f shell overstates the lanthanides' contraction. In our r²SCAN tests against measured cells, insulators' volumes were typically 2% too large with Pr or Nd and 1 to 2% too small with Dy to Tm, against 0.5% too large with Y, La or Lu.", "Our PAW files hold the 4f electrons of Sm in the core, as those of a trivalent ion, so its 4f moments and levels are left out unless a method treats that shell by name."]}, "notes": ["Sm is calculated as trivalent, with its 4f electrons held in the core, so their moment and levels are left out."], "values": {"volume_Å3_per_atom": 23.01, "density_g_per_cm3": 5.2, "formation_energy_eV_per_atom": -1.693, "band_gap_eV": 2.14, "least_direct_gap_eV": 2.2, "magnetic_order_without_4f_moments": "none"}, "structure": {"cell": {"a": 13.731, "b": 14.076, "c": 14.289}, "sites": [["Sm", "8b", 0.101, 0.1726, 0], ["Sm", "8b", 0.1032, 0.1102, 0.4484], ["Sm", "8b", 0.1828, 0.1659, 0.7174], ["Sm", "8b", 0.1852, 0.391, 0.4897], ["Ga", "8b", 0.0915, 0.3954, 0.2266], ["Sb", "8b", 0.1136, 0.4202, 0.7599], ["S", "4a", 0, 0, 0.006], ["S", "4a", 0, 0, 0.6339], ["S", "8b", 0.008, 0.195, 0.8208], ["S", "8b", 0.068, 0.253, 0.5756], ["S", "8b", 0.081, 0.0942, 0.25], ["S", "8b", 0.1006, 0.4087, 0.9338], ["S", "8b", 0.1903, 0.3026, 0.1318], ["S", "8b", 0.1978, 0.4882, 0.3142], ["S", "8b", 0.2446, 0.2336, 0.3843], ["S", "8b", 0.2482, 0.0573, 0.0698]], "relaxed_in": "optB88-vdW", "starting_structure": "a measured one from the Crystallography Open Database", "before_relaxation": {"space_group": "Aea2", "cell": {"a": 13.64, "b": 13.983, "c": 14.166}, "sites": [["Sm", "8b", 0.101, 0.1722, 0], ["Sm", "8b", 0.1038, 0.1119, 0.4441], ["Sm", "8b", 0.1811, 0.1655, 0.7157], ["Sm", "8b", 0.1855, 0.391, 0.4881], ["Ga", "8b", 0.0925, 0.395, 0.2263], ["Sb", "8b", 0.1131, 0.421, 0.7585], ["S", "4a", 0, 0, 0.0058], ["S", "4a", 0, 0, 0.6374], ["S", "8b", 0.0054, 0.195, 0.8206], ["S", "8b", 0.068, 0.2527, 0.5737], ["S", "8b", 0.0819, 0.0933, 0.2454], ["S", "8b", 0.0998, 0.4109, 0.9306], ["S", "8b", 0.1901, 0.3033, 0.1315], ["S", "8b", 0.1982, 0.4878, 0.3125], ["S", "8b", 0.2464, 0.2344, 0.3826], ["S", "8b", 0.2498, 0.0571, 0.0682]]}}, "measured": ["Measured at an unlisted temperature: a = 13.640 Å, b = 13.983 Å and c = 14.166 Å (Chen et al., Journal of the American Chemical Society, 2011; COD 4105840). The relaxed volume is 2.2% larger. In the measured cell, the relaxed fractional coordinates put every atom within 0.08 Å of its measured place."], "notes_on_the_results": {"notes": ["Relaxed Sm₄GaSbS₉: space group Aea2, 60 atoms in the primitive cell, 23.01 Å³ per atom, 5.20 g/cm³", "Neighbours: Sm1 has 7 S (6 at 2.76 to 2.90 and 1 at 3.46 Å) [1 more S at 3.75 Å]. Sm2 and Sm3 have 8 S (6 at 2.75 to 2.87 and 2 at 3.38 to 3.63 Å) [more S from 3.75 Å]. Sm4 has 7 S at 2.75 to 3.06 Å [1 more S at 3.78 Å]. Ga has 4 S (1 at 2.30, 2 at 2.32 and 1 at 2.35 Å) [GaS₄ tetrahedron, angles 105 to 112°]. Sb has 4 S at 2.49 to 2.87 Å [SbS₄, all to one side, with angles of 79 to 160°]. S1 has 4 Sm (2 at 2.80 and 2 at 2.98 Å). S2 has 2 Ga at 2.35 Å (111° apart) and 4 Sm (2 at 3.38 and 2 at 3.63 Å). S3 has 1 Ga at 2.30 Å and 3 Sm (1 at 2.85, 1 at 2.88 and 1 at 3.63 Å). S4, S9 and S10 have 4 Sm at 2.75 to 2.85 Å. S5 has 2 Sb at 2.49 and 2.68 Å and 2 Sm at 2.86 and 3.43 Å. S6 has 1 Sb at 2.50 Å and 4 Sm (3 at 2.82 to 3.06 and 1 at 3.46 Å). S7 has 1 Ga at 2.32 Å and 3 Sm (1 at 2.87, 1 at 2.90 and 1 at 2.93 Å). S8 has 1 Ga at 2.32 Å, 2 Sm at 2.86 and 2.87 Å and 1 Sb at 2.87 Å. The shortest Sm–Sb distance is 3.75 Å, Sb–Sb 3.84 Å, Sm–Ga 3.87 Å and Ga–Ga 3.87 Å.", "Formation energy: −1.693 eV per atom, from rhombohedral Sm (space group R-3m), α-Ga (space group Cmce), rhombohedral Sb (space group R-3m) and orthorhombic S₈ (space group Fddd).", "Holding 4f in the core can leave false steps in formation energy against La and Lu, which keep it in the valence. We haven't measured them in optB88-vdW. A frozen 4f shell overstates the lanthanides' contraction. In our r²SCAN tests against measured cells, insulators' volumes were typically 2% too large with Pr or Nd and 1 to 2% too small with Dy to Tm, against 0.5% too large with Y, La or Lu. Sm's empty 4f level may really lie below the conduction band, and narrow the gap.", "Magnetism: no moments survive from a start with parallel spins. Sm's 4f moment is left out, since its 4f electrons are held in the core.", "Band gap (optB88-vdW): 2.14 eV, indirect, from a point near k = (0.33, 0, 0) to the zone-boundary point k = (0, 0, 1). The least direct gap is 2.20 eV, at the zone-boundary point k = (0, 0, 1). Here k is in the reciprocal axes of the conventional cell."]}, "run_times": {"this_calculation": ["The learned potential PET-OMat, first guess at the structure, which DFT may not use (60 atoms): 10 s on 4 vCPUs (AMD EPYC).", "VASP, optB88-vdW single point, 2 runs (60 atoms): 8.7 min (4 k-points, spin-polarised, light settings) and 13 min (3×3×3 k-mesh) on 32 vCPUs (Intel Xeon).", "The learned potential PET-OMat, finite-difference Hessian to precondition DFT's relaxation (60 atoms): 18 s on 4 vCPUs (AMD EPYC).", "VASP, optB88-vdW relaxation (60 atoms, 4 k-points, 4 steps): 18 min on 32 vCPUs (Intel Xeon).", "VASP, optB88-vdW single point with band energies (60 atoms, 8 k-points, bands at 74 k-points): 68 min on 32 vCPUs (AMD EPYC).", "Together these used 58 vCPU-hours."]}}